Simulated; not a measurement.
{"fragment": "MoOI2", "formula": "MoOI2", "face": "tetragonal MoSi₂(112)", "about": "Part of a network of reactions for the thermal atomic layer deposition of MoSi2 on itself. The slab was cut from the crystal at rev-vdW-DF2's lattice (a = 3.215, c = 7.867 Å), and is 8.3 Å thick, with its lowest 57% of atoms held and Si outermost. In rev-vdW-DF2 it had the lowest surface energy of 19 endings of 9 low-index faces that aren't polar, each in its smallest cell, at chemical potentials midway between those of the film's equilibria with its two neighbouring solids. In rev-vdW-DF2's tests of this slab with Cl, CO and an adatom, a finer k-mesh than the energies' moved an energy of adsorption by up to 0.02 eV (1.8%), a wider cell (where the site was the same) by 0.03 eV (2.3%), and more held layers by 0.09 eV (7.4%), where the percentages are of those energies' mean size. Its outer atoms shift off their symmetric places, in patterns that lie within 0.02 eV a cell of one another. The film is taken to be this form of the crystal, though it may grow in another, or be amorphous.", "method": "Plane-wave PAW DFT. rev-vdW-DF2 made the structures and vibrations, from starts that learned potentials proposed, and r²SCAN+rVV10, optB88-vdW and RPBE are single points on those structures. optB88-vdW is close kin to rev-vdW-DF2, so their agreement shows little, and RPBE has no dispersion, so it binds large fragments too weakly. A star marks what is adsorbed. Each fragment is alone in its cell on a clean face, where a film that grows is crowded and rough. Energies are electronic, with no zero-point energy unless they say so. The slab is Mo24Si60, with its lowest 48 atoms held, in a cell of 1.24 nm² by 25 Å, with a dipole correction. Its k-mesh is 2×2 shifted for structures and 3×3 for energies, which are extrapolated from a Gaussian smearing of 0.2 eV. Each energy had a search for lower electronic states. rev-vdW-DF2's also tested for a magnet, and the other methods have spin only where it found one. Free molecules and solids were relaxed in rev-vdW-DF2 too, in cells and meshes of their own, and each method has one cutoff for them and the slab. Atoms count as bonded within 1.22 times the sum of their covalent radii plus 0.1 Å, and hollows of different stacking aren't told apart. Wavenumbers are with the slab held still, so by the reduced mass the stretch of a bond to one of its atoms is too low, by up to about half where that atom is much the lighter.", "search": "The learned potential PET-MAD relaxed 112 starts, which were made by docking it at random sites. It then tried 64 changes to the lowest. Another learned potential relaxed 144 more starts. DFT relaxed 5 of the proposed structures.", "known_errors": ["Against 9 binding energies of H, O and small molecules on Ru, Rh and Ir, derived from measurements, the mean absolute error was 0.33 eV (29% of the mean size) in rev-vdW-DF2, 0.49 (43%) in r²SCAN+rVV10, 0.33 (29%) in optB88-vdW and 0.29 (25%) in RPBE. In rev-vdW-DF2, all of them were too strong. RPBE's error is mostly that of NH₃ and two alkanes, which it binds too weakly or not at all. In rev-vdW-DF2, 7 differences between them of over 0.2 eV (0.61 on average) were 25% off, and 100% had the right sign. So rev-vdW-DF2 missed our pass mark (0.2 eV and 25%, with differences under 50% off and 85% right in sign). Trends between faces are barely tested. No measured case had a halogen, a precursor or a large ligand, or was on Mo or a compound.", "In all 26 whole reactions that were checked against tabulated enthalpies (of metal halides, carbonyls and RuO₄), all four methods put the way from the gaseous precursor to the film too far uphill, by a mean 1.6 to 1.9 eV a molecule (47% to 57% of the mean size). Their spread doesn't show this error, and how it's shared among the steps is unknown.", "A random 75 early fragments were searched again, about three times as hard and from another seed. In rev-vdW-DF2 that found a state over 0.1 eV lower (3% of a mean formation energy) in 6 of them, by at most 0.8 eV. The larger ones among them had had about 50 to 65 starts on PET-MAD, where later ones have 112."], "first_starts_that_became_something_else_on_PET-MAD": {"MoOI* + I*": 11, "MoO* + 2 I*": 8}, "adsorption_energy_eV": {"reaction": "MoOI2(g) → MoOI2*", "unpaired_electrons_in_the_gas": 2, "rev-vdW-DF2": -4.6, "r²SCAN+rVV10": -4.83, "optB88-vdW": -4.49, "RPBE": -2.96, "range": "1.87 eV, 44% of their mean size (0.34 eV without RPBE)", "signs": "agree"}, "formation_energy_eV": {"reaction": "Mo(solid) + 2 HI(g) + H2O(g) → MoOI2* + 2 H2(g)", "rev-vdW-DF2": -3.65, "r²SCAN+rVV10": -4.03, "optB88-vdW": -3.83, "RPBE": -2.53, "range": "1.50 eV, 43% of their mean size (0.38 eV without RPBE)", "signs": "agree"}, "desorption": {"about": "Whole, by detailed balance with an ideal gas, assuming that every collision sticks with no barrier, on 15 sites a nm². It may react sooner. The adsorbate's atoms vibrate harmonically on a rigid slab, with imaginary modes and those under 50 cm⁻¹ raised to that, which understates the entropy of what is loosely bound.", "°C": [200, 300, 400], "rev-vdW-DF2_zero_point_change_on_adsorbing_eV": 0.04, "free_energy_of_adsorption_at_10_Pa_eV": {"rev-vdW-DF2": [-3.04, -2.73, -2.42], "r²SCAN+rVV10": [-3.27, -2.96, -2.65], "optB88-vdW": [-2.92, -2.61, -2.3], "RPBE": [-1.4, -1.08, -0.77]}, "log10_rate_constant_per_s": {"rev-vdW-DF2": [-28.8, -20.4, -14.6], "r²SCAN+rVV10": [-31.2, -22.4, -16.3], "optB88-vdW": [-27.5, -19.4, -13.7], "RPBE": [-11.3, -6.0, -2.3], "range": [19.9, 16.4, 14.0], "range_without_RPBE": [3.7, 3.0, 2.6]}}, "in_rev-vdW-DF2": {"bonded": "Mo to 2 Mo and 4 Si; I to 1 Si (×2); O to 1 Mo and 1 Si", "bonds_to_the_slab_Å": {"Mo1–Si(s)": [2.47, 2.52, 2.54, 2.67], "Mo1–Mo(s)": [3.11, 3.14], "I2–Si(s)": [2.67], "I3–Si(s)": [3.06], "O4–Si(s)": [1.66], "O4–Mo(s)": [2.31]}, "own_bonds_Å": {"Mo1–I2": 2.85, "Mo1–I3": 2.85, "Mo1–O4": 2.07}, "bader_charge_e": -1.4, "bader_charges_e": {"Mo1": 0.67, "I2": -0.35, "I3": -0.36, "O4": -1.36}, "work_function_eV": {"clean": 4.58, "with_it": 4.81}, "d_band_centre_of_the_bonded_atoms_when_clean_eV": -0.28, "largest_move_of_a_slab_atom_Å": 0.35, "wavenumbers_cm-1": "26 35 46 69 98 111 179 198 215 266 390 660", "poses_and_their_eV_above_it_on_the_structures_mesh": [["Mo to 2 Mo and 5 Si; I to 1 Si (×2); O to 1 Mo and 1 Si", -0.02], ["Mo to 2 Mo and 4 Si; I to 1 Si (×2); O to 1 Mo and 1 Si", 0.0], ["Mo to 2 Mo and 5 Si; I to 1 Si (×2); O to 1 Mo and 1 Si", 0.19]], "structure_Å": "Mo1 0.00 0.00 0.78; I2 -2.01 0.59 2.71; I3 1.89 1.13 2.59; O4 1.34 -1.58 0.84; Si(s) -0.08 -0.15 -1.76; Mo(s) 2.36 -0.87 -1.10; Mo(s) -0.83 2.29 -1.16; Si(s) -1.63 -1.75 -0.40; Si(s) 1.56 1.49 -0.43; Si(s) -2.34 0.63 0.06; Si(s) 1.07 -2.91 -0.11"}, "doubts": ["Some of these results are doubtful; see the notes after them."], "notes_on_the_results": {"doubts": ["In DFT 1 of its 5 starts didn't stay whole, and the lowest of those became MoOI* + I*, so this minimum may be a high and short-lived one, whose energy is no guide to how strongly the face binds it."]}, "run_times": ["a search for a fragment's poses with the learned potential PET-MAD (88 atoms): 761 s on 16 vCPUs (Intel Xeon).", "relaxations with a learned potential, and not DFT (88 atoms): 12 s on one shared H100.", "rev-vdW-DF2 relaxation of a slab, 6 runs (84 to 88 atoms): 23 to 1,075 s each on 16 vCPUs (AMD EPYC, Intel Xeon).", "rev-vdW-DF2 single point on a slab, with a search for lower electronic states, 4 runs (84 to 88 atoms): 16 to 1,074 s each on 16 vCPUs (AMD EPYC, Intel Xeon).", "r²SCAN+rVV10 single point on a slab, with a search for lower electronic states, 2 runs (84 to 88 atoms): 92 to 105 s each on 16 vCPUs (AMD EPYC).", "optB88-vdW single point on a slab, with a search for lower electronic states, 2 runs (84 to 88 atoms): 29 to 45 s each on 16 vCPUs (AMD EPYC).", "RPBE single point on a slab, with a search for lower electronic states, 2 runs (84 to 88 atoms): 26 to 41 s each on 16 vCPUs (AMD EPYC).", "rev-vdW-DF2 force constants of an adsorbate by finite differences in the DFT code (88 atoms): 313 s on 16 vCPUs (AMD EPYC)."]}